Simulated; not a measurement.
{"material": "AlN/Al₀.₅₆₂₅Ga₀.₄₃₇₅N on AlN(10−10)", "family": "junctions of wurtzite nitrides and oxides", "design": {"substrate": "AlN", "face": "10-10", "first": "AlN", "second": "Al0.5625Ga0.4375N"}, "junction": "AlN/Al₀.₅₆₂₅Ga₀.₄₃₇₅N on AlN(10−10)", "substrate": "AlN", "face": "10-10", "method": "VASP. Each layer is strained to the substrate's lattice and relaxed in r²SCAN+rVV10. Its band edges are HSE06's, plus the shift that spin–orbit coupling gives the valence edge in r²SCAN. A superlattice of the two, relaxed in r²SCAN, lines them up. An alloy's conduction edge is the centre of its lowest unfolded valley.", "check_against_measurements": {"summary": "Against ten measured wurtzite junctions, all with GaN or ZnO as one side, changes in the barrier for holes were worse than predicting none. That comes from ScAlN on GaN, which missed a second-hand value (Jin et al., 2020, as quoted by Lonergan et al., 2026) by 0.79 eV. Our DFT code gives the same barrier within 0.01, and the cause is unchecked. Scandium was left out of these rules after that was seen. The other nine missed by 0.07 on average, where their measured barriers average only 0.11 and none is over 0.25, so they miss the bar too. Of four barriers for electrons, two came out at about half the measured value, and one at over twice it. Larger barriers are unchecked, and the gaps weren't scored.", "properties": {"barrier for electrons": {"bar": "missed, with only four measured junctions against the six needed, which were 0.18 eV off on barriers that average 0.33", "least_change_taken_as_resolved": "0.35 eV"}, "barrier for holes": {"bar": "missed, with an error in a change of 0.25 eV, or 0.09 without one junction with scandium, where predicting no change has 0.17 and the bar is half of that", "least_change_taken_as_resolved": "0.35 eV"}}, "failed": {"barrier for holes, counting one junction with scandium, which was then left out of the family": "an error in a change of 0.25 eV, against a bar of 0.09 and 0.17 for predicting no change"}}, "limits": "The atoms are at rest and the interfaces abrupt. Each layer is taken as coherent and uniform, whether or not it could be grown so. This method's gaps are mostly too small, by up to about 0.3 eV in cubic III–V compounds, 0.5 in cubic II–VI ones and 0.9 in ZnO, so it can close a narrow gap that is really open. An alloy's small cell can split its top valence bands without any strain, which lifts its valence edge. The small cell also mixes the valleys, so the conduction edge can lie 0.3 eV above the cell's lowest level, and is then uncertain by about 0.1.", "definition": "A barrier is the step in energy that a carrier meets in passing from the first layer into the second, as the mean of the superlattice's two interfaces. For electrons it is the second layer's conduction edge less the first's, and for holes the first layer's valence edge less the second's.", "barriers_eV": {"HSE06": {"electrons": -0.636, "holes": -0.41}, "HSE06 with spin–orbit coupling": {"electrons": -0.636, "holes": -0.409}}, "alignment_as_calculated": "of type I, with both carriers in the second layer", "first_layer": {"material": "AlN", "cell": "four atoms", "unstrained_a_by_Vegards_law_A": 3.102, "mean_strain_in_plane_percent": 0.0, "strain_along_growth_axis_percent": 0.01, "mean_tensile_stress_in_plane_GPa": 0.0, "mean_bond_lengths_A": {"Al–N": 1.888}, "band_gap_eV": {"HSE06": 5.636, "HSE06 with spin–orbit coupling": 5.635}, "HSE06_valleys_above_conduction_edge_eV": {"Γ": [0.0], "U": [0.67, 0.67, 0.67], "K": [0.71], "M": [1.55, 1.55, 1.55]}, "r2SCAN_splitting_of_top_two_valence_bands_eV": 0.223, "structure_before_relaxing": {"cell_A": [[4.97, 0.0, 0.0], [0.0, 3.102, 0.0], [0.0, -1.551, 2.686]], "symbols": ["Al", "N", "Al", "N"], "positions_A": [[1.242, -0.0, 1.791], [3.106, -0.0, 1.791], [3.728, 1.551, 0.895], [0.621, 1.551, 0.895]]}, "structure_after_relaxing": {"cell_A": [[4.97, 0.0, 0.0], [0.0, 3.102, 0.0], [0.0, -1.551, 2.687]], "symbols": ["Al", "N", "Al", "N"], "positions_A": [[1.226, 0.0, 1.791], [3.123, -0.0, 1.791], [3.711, 1.551, 0.895], [0.638, 1.551, 0.896]]}}, "second_layer": {"material": "Al0.5625Ga0.4375N", "cell": "one special quasirandom structure of 32 atoms", "unstrained_a_by_Vegards_law_A": 3.137, "mean_strain_in_plane_percent": -1.47, "strain_along_growth_axis_percent": 0.9, "mean_tensile_stress_in_plane_GPa": -6.7, "mean_bond_lengths_A": {"Al–N": 1.879, "Ga–N": 1.93}, "band_gap_eV": {"HSE06": 4.589, "HSE06 with spin–orbit coupling": 4.59}, "HSE06_valleys_above_conduction_edge_eV": {"Γ": [0.0], "U": [1.31, 1.4, 1.31], "K": [1.77], "M": [1.86, 2.2, 1.86]}, "r2SCAN_splitting_of_top_two_valence_bands_by_strain_and_the_cells_low_symmetry_eV": 0.065, "structure_before_relaxing": {"cell_A": [[9.94, 0.0, 0.0], [0.0, 6.204, 0.0], [0.0, -3.102, 5.482]], "symbols": ["Al", "N", "Al", "N", "Ga", "N", "Al", "N", "Al", "N", "Ga", "N", "Ga", "N", "Al", "N", "Ga", "N", "Al", "N", "Al", "N", "Ga", "N", "Al", "N", "Ga", "N", "Al", "N", "Ga", "N"], "positions_A": [[1.242, -0.0, 1.827], [3.106, -0.0, 1.827], [3.728, 1.551, 0.914], [0.621, 1.551, 0.914], [1.242, -1.551, 4.568], [3.106, -1.551, 4.568], [3.728, -0.0, 3.655], [0.621, -0.0, 3.655], [1.242, 3.102, 1.827], [3.106, 3.102, 1.827], [3.728, 4.653, 0.914], [0.621, 4.653, 0.914], [1.242, 1.551, 4.568], [3.106, 1.551, 4.568], [3.728, 3.102, 3.655], [0.621, 3.102, 3.655], [6.212, -0.0, 1.827], [8.076, -0.0, 1.827], [8.698, 1.551, 0.914], [5.591, 1.551, 0.914], [6.212, -1.551, 4.568], [8.076, -1.551, 4.568], [8.698, -0.0, 3.655], [5.591, -0.0, 3.655], [6.212, 3.102, 1.827], [8.076, 3.102, 1.827], [8.698, 4.653, 0.914], [5.591, 4.653, 0.914], [6.212, 1.551, 4.568], [8.076, 1.551, 4.568], [8.698, 3.102, 3.655], [5.591, 3.102, 3.655]]}, "structure_after_relaxing": {"cell_A": [[9.94, 0.0, 0.0], [0.0, 6.204, 0.0], [0.0, -3.102, 5.482]], "symbols": ["Al", "N", "Al", "N", "Ga", "N", "Al", "N", "Al", "N", "Ga", "N", "Ga", "N", "Al", "N", "Ga", "N", "Al", "N", "Al", "N", "Ga", "N", "Al", "N", "Ga", "N", "Al", "N", "Ga", "N"], "positions_A": [[1.232, 0.008, 1.827], [3.115, 0.037, 1.857], [3.709, 1.553, 0.915], [0.625, 1.554, 0.94], [1.25, -1.552, 4.581], [3.189, -1.554, 4.58], [3.718, -0.003, 3.647], [0.66, -0.003, 3.61], [1.235, 3.095, 1.829], [3.111, 3.064, 1.861], [3.709, 4.65, 0.917], [0.687, 4.651, 0.94], [1.249, 1.555, 4.568], [3.178, 1.554, 4.536], [3.728, 3.105, 3.644], [0.65, 3.107, 3.606], [6.186, 0.009, 1.831], [8.112, 0.034, 1.818], [8.68, 1.556, 0.91], [5.578, 1.587, 0.886], [6.165, -1.552, 4.576], [8.048, -1.553, 4.627], [8.67, -0.006, 3.659], [5.591, -0.003, 3.679], [6.181, 3.094, 1.83], [8.054, 3.064, 1.817], [8.68, 4.644, 0.909], [5.639, 4.62, 0.888], [6.164, 1.553, 4.565], [8.036, 1.55, 4.58], [8.66, 3.105, 3.65], [5.611, 3.106, 3.638]]}}, "superlattice_before_relaxing": {"cell_A": [[9.94, 0.0, 0.0], [0.0, 6.204, 0.0], [0.0, 0.0, 21.712]], "symbols": ["Al", "N", "Al", "N", "Al", "N", "Al", "N", "Al", "N", "Al", "N", "Al", "N", "Al", "N", "Al", "N", "Al", "N", "Al", "N", "Al", "N", "Al", "N", "Al", "N", "Al", "N", "Al", "N", "Al", "N", "Al", "N", "Al", "N", "Al", "N", "Al", "N", "Al", "N", "Al", "N", "Al", "N", "Al", "N", "Al", "N", "Al", "N", "Al", "N", "Al", "N", "Al", "N", "Al", "N", "Al", "N", "Al", "N", "Al", "N", "Ga", "N", "Al", "N", "Al", "N", "Ga", "N", "Ga", "N", "Al", "N", "Ga", "N", "Al", "N", "Al", "N", "Ga", "N", "Al", "N", "Ga", "N", "Al", "N", "Ga", "N", "Al", "N", "Al", "N", "Ga", "N", "Al", "N", "Al", "N", "Ga", "N", "Ga", "N", "Al", "N", "Ga", "N", "Al", "N", "Al", "N", "Ga", "N", "Al", "N", "Ga", "N", "Al", "N", "Ga", "N"], "positions_A": [[1.226, -0.0, 1.791], [3.123, -0.0, 1.791], [3.711, 1.551, 0.895], [0.638, 1.551, 0.896], [1.226, 4.653, 4.478], [3.123, 4.653, 4.478], [3.711, 0.0, 3.582], [0.638, -0.0, 3.582], [1.226, 3.102, 7.165], [3.123, 3.102, 7.164], [3.711, 4.653, 6.269], [0.638, 4.653, 6.269], [1.226, 1.551, 9.851], [3.123, 1.551, 9.851], [3.711, 3.102, 8.955], [0.638, 3.102, 8.956], [1.226, 3.102, 1.791], [3.123, 3.102, 1.791], [3.711, 4.653, 0.895], [0.638, 4.653, 0.896], [1.226, 1.551, 4.478], [3.123, 1.551, 4.478], [3.711, 3.102, 3.582], [0.638, 3.102, 3.582], [1.226, 0.0, 7.165], [3.123, -0.0, 7.164], [3.711, 1.551, 6.269], [0.638, 1.551, 6.269], [1.226, 4.653, 9.851], [3.123, 4.653, 9.851], [3.711, -0.0, 8.955], [0.638, -0.0, 8.956], [6.196, -0.0, 1.791], [8.093, -0.0, 1.791], [8.681, 1.551, 0.895], [5.608, 1.551, 0.896], [6.196, 4.653, 4.478], [8.093, 4.653, 4.478], [8.681, 0.0, 3.582], [5.608, -0.0, 3.582], [6.196, 3.102, 7.165], [8.093, 3.102, 7.164], [8.681, 4.653, 6.269], [5.608, 4.653, 6.269], [6.196, 1.551, 9.851], [8.093, 1.551, 9.851], [8.681, 3.102, 8.955], [5.608, 3.102, 8.956], [6.196, 3.102, 1.791], [8.093, 3.102, 1.791], [8.681, 4.653, 0.895], [5.608, 4.653, 0.896], [6.196, 1.551, 4.478], [8.093, 1.551, 4.478], [8.681, 3.102, 3.582], [5.608, 3.102, 3.582], [6.196, 0.0, 7.165], [8.093, -0.0, 7.164], [8.681, 1.551, 6.269], [5.608, 1.551, 6.269], [6.196, 4.653, 9.851], [8.093, 4.653, 9.851], [8.681, -0.0, 8.955], [5.608, -0.0, 8.956], [1.232, 0.008, 12.574], [3.115, 0.037, 12.604], [3.709, 1.553, 11.662], [0.625, 1.554, 11.687], [1.25, 4.652, 15.328], [3.189, 4.65, 15.327], [3.718, 6.201, 14.393], [0.66, 6.201, 14.356], [1.235, 3.095, 12.576], [3.111, 3.064, 12.608], [3.709, 4.65, 11.664], [0.687, 4.651, 11.687], [1.249, 1.555, 15.315], [3.178, 1.554, 15.283], [3.728, 3.105, 14.39], [0.65, 3.107, 14.352], [6.186, 0.009, 12.578], [8.112, 0.034, 12.565], [8.68, 1.556, 11.656], [5.578, 1.587, 11.633], [6.165, 4.652, 15.323], [8.048, 4.651, 15.374], [8.67, 6.198, 14.405], [5.591, 6.201, 14.426], [6.181, 3.094, 12.577], [8.054, 3.064, 12.563], [8.68, 4.644, 11.656], [5.639, 4.62, 11.635], [6.164, 1.553, 15.311], [8.036, 1.55, 15.327], [8.66, 3.105, 14.396], [5.611, 3.106, 14.384], [1.232, 3.11, 18.056], [3.115, 3.139, 18.086], [3.709, 4.655, 17.144], [0.625, 4.656, 17.169], [1.25, 1.55, 20.81], [3.189, 1.548, 20.81], [3.718, 3.099, 19.876], [0.66, 3.099, 19.839], [1.235, 6.197, 18.058], [3.111, 6.166, 18.09], [3.709, 1.548, 17.146], [0.687, 1.549, 17.169], [1.249, 4.657, 20.798], [3.178, 4.656, 20.765], [3.728, 0.003, 19.873], [0.65, 0.005, 19.835], [6.186, 3.111, 18.06], [8.112, 3.136, 18.047], [8.68, 4.658, 17.139], [5.578, 4.689, 17.116], [6.165, 1.55, 20.805], [8.048, 1.549, 20.856], [8.67, 3.096, 19.888], [5.591, 3.099, 19.908], [6.181, 6.196, 18.059], [8.054, 6.166, 18.046], [8.68, 1.542, 17.138], [5.639, 1.518, 17.117], [6.164, 4.655, 20.794], [8.036, 4.652, 20.809], [8.66, 0.003, 19.879], [5.611, 0.004, 19.867]]}, "superlattice_after_relaxing": {"cell_A": [[9.94, 0.0, 0.0], [0.0, 6.204, 0.0], [0.0, 0.0, 21.712]], "symbols": ["Al", "N", "Al", "N", "Al", "N", "Al", "N", "Al", "N", "Al", "N", "Al", "N", "Al", "N", "Al", "N", "Al", "N", "Al", "N", "Al", "N", "Al", "N", "Al", "N", "Al", "N", "Al", "N", "Al", "N", "Al", "N", "Al", "N", "Al", "N", "Al", "N", "Al", "N", "Al", "N", "Al", "N", "Al", "N", "Al", "N", "Al", "N", "Al", "N", "Al", "N", "Al", "N", "Al", "N", "Al", "N", "Al", "N", "Al", "N", "Ga", "N", "Al", "N", "Al", "N", "Ga", "N", "Ga", "N", "Al", "N", "Ga", "N", "Al", "N", "Al", "N", "Ga", "N", "Al", "N", "Ga", "N", "Al", "N", "Ga", "N", "Al", "N", "Al", "N", "Ga", "N", "Al", "N", "Al", "N", "Ga", "N", "Ga", "N", "Al", "N", "Ga", "N", "Al", "N", "Al", "N", "Ga", "N", "Al", "N", "Ga", "N", "Al", "N", "Ga", "N"], "positions_A": [[1.222, 0.0, 1.802], [3.117, 0.001, 1.782], [3.719, 1.55, 0.887], [0.62, 1.55, 0.924], [1.221, 4.653, 4.484], [3.118, 4.653, 4.476], [3.705, -0.0, 3.578], [0.633, -0.0, 3.591], [1.221, 3.101, 7.169], [3.117, 3.099, 7.163], [3.705, 4.653, 6.27], [0.633, 4.654, 6.276], [1.222, 1.552, 9.862], [3.116, 1.552, 9.87], [3.708, 3.094, 8.954], [0.631, 3.099, 8.961], [1.222, 3.102, 1.801], [3.118, 3.101, 1.78], [3.719, 4.654, 0.893], [0.619, 4.653, 0.928], [1.221, 1.551, 4.483], [3.117, 1.551, 4.473], [3.705, 3.102, 3.577], [0.633, 3.102, 3.59], [1.221, 0.002, 7.17], [3.118, 0.004, 7.165], [3.706, 1.551, 6.264], [0.632, 1.551, 6.272], [1.225, 4.653, 9.846], [3.108, 4.653, 9.812], [3.708, 0.009, 8.956], [0.631, 0.004, 8.962], [6.192, 0.0, 1.79], [8.085, 0.0, 1.803], [8.666, 1.55, 0.906], [5.606, 1.548, 0.89], [6.189, 4.653, 4.477], [8.087, 4.653, 4.482], [8.675, -0.0, 3.588], [5.6, -0.0, 3.581], [6.189, 3.101, 7.163], [8.086, 3.099, 7.161], [8.675, 4.653, 6.272], [5.602, 4.654, 6.27], [6.19, 1.556, 9.862], [8.089, 1.552, 9.86], [8.676, 3.094, 8.948], [5.601, 3.099, 8.952], [6.192, 3.102, 1.786], [8.084, 3.101, 1.801], [8.666, 4.653, 0.911], [5.605, 4.656, 0.893], [6.189, 1.551, 4.475], [8.086, 1.551, 4.479], [8.674, 3.102, 3.587], [5.601, 3.102, 3.579], [6.189, 0.002, 7.167], [8.086, 0.004, 7.162], [8.675, 1.551, 6.266], [5.601, 1.551, 6.267], [6.192, 4.65, 9.844], [8.08, 4.653, 9.803], [8.676, 0.008, 8.95], [5.602, 0.005, 8.963], [1.236, 0.008, 12.563], [3.12, 0.036, 12.611], [3.701, 1.555, 11.67], [0.642, 1.555, 11.658], [1.254, 4.651, 15.32], [3.195, 4.65, 15.328], [3.724, 6.201, 14.397], [0.664, 6.201, 14.347], [1.239, 3.095, 12.566], [3.116, 3.066, 12.617], [3.702, 4.65, 11.663], [0.709, 4.651, 11.655], [1.254, 1.553, 15.309], [3.185, 1.554, 15.286], [3.735, 3.106, 14.395], [0.654, 3.106, 14.344], [6.189, 0.008, 12.579], [8.12, 0.034, 12.553], [8.694, 1.557, 11.647], [5.578, 1.589, 11.64], [6.172, 4.652, 15.324], [8.054, 4.652, 15.37], [8.674, 6.199, 14.4], [5.599, 6.201, 14.428], [6.186, 3.095, 12.582], [8.062, 3.065, 12.553], [8.698, 4.645, 11.642], [5.641, 4.617, 11.638], [6.171, 1.553, 15.314], [8.043, 1.551, 15.327], [8.664, 3.105, 14.392], [5.619, 3.105, 14.388], [1.237, 3.112, 18.052], [3.119, 3.143, 18.087], [3.714, 4.655, 17.143], [0.629, 4.655, 17.162], [1.254, 1.548, 20.798], [3.197, 1.547, 20.789], [3.722, 3.107, 19.877], [0.667, 3.103, 19.834], [1.239, 6.194, 18.053], [3.114, 6.162, 18.089], [3.713, 1.548, 17.152], [0.693, 1.549, 17.166], [1.254, 4.656, 20.804], [3.195, 4.656, 20.801], [3.733, -0.006, 19.871], [0.656, -0.001, 19.829], [6.191, 3.112, 18.062], [8.118, 3.14, 18.053], [8.685, 4.658, 17.137], [5.582, 4.688, 17.115], [6.17, 1.545, 20.796], [8.051, 1.549, 20.846], [8.674, 3.106, 19.898], [5.599, 3.103, 19.913], [6.187, 6.194, 18.056], [8.06, 6.163, 18.048], [8.686, 1.543, 17.142], [5.644, 1.518, 17.119], [6.17, 4.658, 20.801], [8.049, 4.653, 20.857], [8.663, -0.006, 19.885], [5.617, -0.001, 19.86]]}, "run_times": ["r²SCAN+rVV10 relaxation of a strained layer in VASP, 2 runs (4 to 32 atoms): 80 to 1,142 s each on 16 vCPUs (AMD EPYC).", "r²SCAN and HSE06 levels of a strained layer in VASP, 2 runs (4 to 32 atoms): 66 to 1,958 s each on 16 vCPUs (AMD EPYC, Intel Xeon).", "r²SCAN levels of a strained layer, without and with spin–orbit coupling, in VASP, 2 runs (4 to 32 atoms): 36 to 418 s each on 16 vCPUs (AMD EPYC).", "r²SCAN relaxation of the superlattice in VASP (128 atoms): 505 s on 60 vCPUs (Intel Xeon)."]}